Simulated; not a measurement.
{"formula": "SiP2O7", "space_group": "Pa-3", "property": "the optical frequencies, with the atoms that move in each", "method": {"name": "lattice dynamics at Γ, starting from the crystal as relaxed in r²SCAN+D4", "program": "our DFT code", "run_in": "r²SCAN+D4", "as_run": ["Our DFT code calculated the vibrations at Γ from displacements in r²SCAN+D4, for the relaxed crystal."], "in_general": "The harmonic frequencies at the zone centre of the primitive cell are calculated in the ground state's own method and magnetic order, for a metal or an insulator. They leave out the longitudinal shift, anharmonicity and the rest of the zone, so they can't show that a crystal is stable. Against 15 or more crystals' measurements, r²SCAN's and HSE06's highest frequency was typically 2 or 3% off, more if soft. Our DFT code gives the force constants, or VASP the forces on displaced atoms, from which our own scripts take them. The scripts impose the crystal's symmetry and the acoustic sum rule, and find the modes.", "caveats": ["This is the small average cell, with straight P–O–P links. The real cubic crystal has a cell 27 times as large, in which most are bent."]}, "notes": ["Our DFT code calculated the vibrations at Γ from displacements in r²SCAN+D4, for the relaxed crystal."], "structure": {"cell": {"a": 7.64}, "sites": [["Si", "4a", 0, 0, 0], ["P", "8c", 0.3801, 0.3801, 0.3801], ["O", "4b", 0.5, 0.5, 0.5], ["O", "24d", 0.0613, 0.6935, 0.3954]], "relaxed_in": "r²SCAN+D4", "starting_structure": "a calculated one from the Materials Project"}, "values": {"lowest_optical_vibration_at_Γ_in_cm⁻¹": 97, "highest_vibration_at_Γ_without_the_longitudinal_shift_in_cm⁻¹": 1368}, "notes_on_the_results": {"notes": ["Optical vibrations at Γ in cm⁻¹, each with the element that has the largest share of its kinetic energy: 97 (×3, 99% O), 98 (×2, 83% O), 108 (76% O), 117 (×3, 84% O), 144 (×3, 91% O), 184 (68% O), 210 (×3, 72% O), 232 (×3, 94% O), 240 (×2, 85% O), 251 (91% O), 255 (×2, 65% O), 270 (×3, 80% O), 272 (×3, 89% O), 332 (×3, 60% O), 375 (×3, 83% O), 379 (×3, 50% O), 387 (×3, 91% O), 392 (97% O), 405 (×2, 92% O), 407 (×2, 62% O), 412 (×3, 89% O), 436 (×3, 86% O), 441 (×2, 90% O), 443 (×3, 80% O), 444 (50% O), 445 (×3, 56% O), 451 (×3, 66% O), 554 (×2, 58% O), 573 (×3, 69% O), 585 (×3, 51% O), 618 (53% Si), 639 (×3, 51% Si), 664 (×3, 43% Si), 677 (×2, 42% Si), 696 (×3, 40% Si), 704 (79% P), 724 (×3, 72% P), 1050 (82% O), 1051 (×3, 80% O), 1151 (×2, 64% O), 1155 (×3, 63% O), 1201 (×3, 88% O), 1206 (×3, 93% O), 1209 (×3, 68% O), 1212 (96% O), 1213 (×2, 65% O), 1228 (×3, 67% O), 1265 (91% O), 1368 (×3, 70% O). In a polar crystal these are the transverse frequencies.", "Each element's frequency in cm⁻¹, if one of its atoms moved in every primitive cell, all in step, with the other atoms held, as a root mean square over sites and directions: Si 542, P 772 and O 687. The root mean square of all the frequencies at Γ, with the three acoustic ones as zero, is 692 cm⁻¹."]}, "run_times": {"this_calculation": ["Our DFT code, r²SCAN+D4 finite-difference Γ-point phonons with their ground state (40 atoms, 3×3×3 k-mesh): 52 s on 16 vCPUs (AMD EPYC)."]}}